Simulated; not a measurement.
{"material": "amorphous SiO₂/largely crystalline HfO₂ with an oxide layer of 50% B and 50% P", "family": "dipole layers between amorphous silica and largely crystalline hafnia", "design": {"dopant": "P", "codopant": "B", "share": 50}, "added_cations_1e14_per_cm2": {"B": 3.63, "P": 3.63}, "method": "Learned potentials made this structure. NEP89 quenched the two films, and PET-MAD relaxed them, and then, with every mass set to 25 u, melted the middle of the stack at 5000 K, held it at 3200 K for 4.5 ps, cooled it to 1400 K in 9 ps and then to 100 K, and relaxed it. r²SCAN at 500 eV (PAW, Γ point, dipole correction) then relaxed it for up to 12 steps, towards 0.12 eV/Å. Atoms tagged 0 stayed where the potentials put them, and those tagged 2 moved as one body. The undoped stacks' and crystalline oxides' values were calculated beforehand in the DFT code, with the same PAW files. A threshold shift is the vacuum step of a blank, which is the same stack with a layer of HfO₂, less this stack's. In trials with P alone, no chain of bonds joined the silica to the hafnia in 3 of 16 cells. The shift of such a cell is that of two separate faces with the oxide between them, and not of a bonded gate stack.", "check_against_measurements": "This method missed its check: for six elements, differences between mean shifts were 0.32 V off, where 0.25 was allowed and predicting no change gives 0.44. That supports a large change's direction, and not its size. The other quantities are unchecked. No measured shift was compared for B. No measured shift was compared for P.", "limits": "There is no silicon channel, gate metal or fixed charge, and the layer was put at the interface by hand. The potentials have no explicit long-range electrostatics. PET-MAD's energies favour large dipoles more than r²SCAN's do, so it probably exaggerates differences between layers. The slab's free faces can set its gap. The melt's height is fixed by an assumed volume for each oxide, which the added thickness mostly repeats.", "note": "This is one small glass. Its step scatters from glass to glass by 0.6 to 1.2 V, depending on the layer, so only the mean of many is a prediction. A state's shares are as the DFT code divides it among the atoms, and another division would give other shares.", "zero_of_the_shifts": "The blank only adds HfO₂ to HfO₂, which should shift nothing, yet its vacuum step lies 0.26 ± 0.05 V from that of the stack with no layer, for an unknown cause. So the zero of these shifts is unsure by about that much, and those from the blank were mostly more negative than the measured ones.", "threshold_shift_of_all_cells_V": {"mean": -0.343, "standard_error": 0.113, "cells": 126, "mean_from_the_stack_with_no_layer": -0.078}, "r2SCAN": {"vacuum_step_hafnia_less_silica_eV": -1.558, "slab_gap_eV": 4.474, "highest_filled_state_shares": {"O": 0.94, "Si": 0.01, "Hf": 0.03, "P": 0.0, "B": 0.02}, "lowest_empty_state_shares": {"O": 0.38, "Si": 0.0, "Hf": 0.61, "P": 0.0, "B": 0.0}, "threshold_shift_V": -0.267, "largest_force_left_eV_per_angstrom": 0.107, "dopants": {"B": {"effective_coordination_number": 2.72, "oxygen_bond_angstrom": 1.346, "share_of_its_oxygens_on_Si": 0.5, "share_of_its_oxygens_on_Hf": 0.2}, "P": {"effective_coordination_number": 3.95, "oxygen_bond_angstrom": 1.539, "share_of_its_oxygens_on_Si": 0.12, "share_of_its_oxygens_on_Hf": 0.81}}, "Si_O_Si_bridges": 43, "oxygens_on_one_Si": 10, "O_O_bonds": 0}, "structure_from_the_learned_potentials": {"cell_angstrom": [10.5, 10.5, 29.0], "elements": "O Si O O O O O O Si Si O O O Si O O O Si O O Si O O O Si Si O Si Si Si Si O O O O O O Si Si O Si O Si O O O O O Si Si O O O Si O O O Si O O Si O Si O O Si Si O O O O O Hf O O O Hf O O O O O O O O O Hf O Hf O O O O O O O Hf O O O O O Hf O Hf O O O Hf O Hf Hf Hf O O O Hf O Hf Hf O O O Hf Hf O Hf O Hf O O Hf O O O Hf O Hf Hf Hf O Hf O O O O O O O P B O P O O O B O O P B O O O P O B O", "tags": "110000110001111101010001101100011000100010010101110001001001010101101000212111222211222212122122111221111212222212121111211221222122111112122111111111111111111111111111", "positions_angstrom": [[2.642, 8.282, 14.833], [0.964, 0.849, 9.089], [7.84, 9.416, 5.499], [8.157, 5.403, 7.288], [1.144, 0.239, 5.745], [3.814, 4.537, 5.486], [7.248, 9.058, 10.274], [6.792, 0.978, 9.533], [5.002, 1.686, 6.021], [2.759, 5.348, 6.448], [5.724, 2.92, 5.275], [5.183, 2.291, 12.555], [4.725, 9.977, 9.863], [3.267, 9.858, 10.552], [6.947, 5.085, 11.534], [5.228, 7.218, 12.202], [7.448, 3.324, 8.796], [8.529, 5.361, 11.227], [1.737, 1.59, 7.867], [3.345, 8.384, 11.271], [8.158, 5.497, 5.66], [0.932, 2.723, 5.547], [3.029, 6.828, 5.867], [9.116, 4.918, 9.763], [9.215, 8.462, 14.206], [9.995, 9.21, 8.551], [9.843, 8.79, 10.101], [1.855, 1.656, 11.733], [6.322, 9.556, 6.065], [4.019, 7.942, 6.483], [8.679, 4.283, 8.338], [5.288, 5.903, 9.814], [8.534, 6.959, 11.246], [1.177, 5.092, 6.347], [6.14, 9.698, 7.682], [0.122, 8.522, 5.502], [1.012, 1.549, 13.117], [4.744, 5.787, 8.345], [5.435, 4.437, 5.729], [9.903, 0.354, 8.6], [5.517, 5.816, 11.408], [5.652, 0.36, 5.404], [0.051, 3.935, 6.125], [4.468, 4.742, 11.978], [9.838, 3.474, 7.52], [5.054, 2.955, 9.997], [8.956, 8.503, 7.538], [2.067, 10.19, 9.54], [1.536, 1.338, 14.644], [6.17, 2.343, 8.943], [4.578, 7.365, 7.919], [5.369, 8.294, 5.651], [9.338, 4.465, 5.171], [8.588, 8.544, 11.125], [8.583, 6.984, 5.26], [2.973, 9.179, 6.392], [0.828, 1.693, 10.468], [1.333, 9.26, 6.349], [5.412, 1.902, 7.566], [2.795, 2.961, 11.584], [9.041, 8.372, 5.916], [2.958, 0.451, 11.716], [1.845, 1.586, 6.248], [9.192, 6.856, 14.173], [5.596, 4.886, 7.292], [4.378, 3.216, 11.466], [6.258, 9.968, 9.318], [3.397, 1.702, 5.838], [0.298, 8.939, 14.659], [3.217, 5.222, 8.031], [0.969, 8.95, 7.906], [6.674, 5.241, 5.031], [6.471, 7.733, 23.543], [1.137, 2.703, 20.269], [10.427, 5.994, 23.916], [1.395, 9.642, 19.892], [8.006, 9.604, 17.355], [9.18, 2.243, 20.369], [2.369, 9.49, 23.963], [5.174, 9.482, 23.913], [2.688, 4.235, 22.139], [10.468, 4.246, 21.953], [5.961, 9.374, 16.428], [6.952, 10.051, 19.02], [2.37, 5.984, 23.957], [7.944, 0.736, 22.152], [6.47, 0.733, 23.539], [7.616, 9.487, 23.969], [9.91, 4.004, 19.734], [10.474, 0.737, 21.956], [6.55, 7.568, 17.963], [10.42, 2.498, 23.907], [2.693, 0.735, 22.148], [1.719, 7.202, 18.915], [5.224, 7.727, 21.954], [7.946, 7.74, 22.158], [2.894, 9.737, 18.512], [2.398, 3.88, 18.518], [4.344, 0.494, 18.221], [5.217, 4.232, 21.947], [2.364, 2.489, 23.958], [9.951, 0.046, 17.903], [5.542, 0.67, 19.755], [9.42, 9.612, 20.391], [9.084, 4.93, 14.383], [10.476, 7.751, 21.963], [0.916, 7.08, 16.232], [7.94, 4.241, 22.146], [3.808, 5.984, 22.43], [7.611, 2.486, 23.958], [9.058, 5.99, 22.442], [1.22, 4.239, 23.536], [1.614, 5.676, 17.625], [5.223, 0.729, 21.952], [8.35, 1.102, 16.551], [5.173, 5.978, 23.908], [5.236, 7.52, 19.855], [7.203, 4.236, 14.612], [0.096, 7.987, 19.856], [8.257, 6.24, 18.496], [5.169, 2.485, 23.905], [6.826, 6.293, 20.038], [9.197, 8.033, 18.305], [1.226, 7.74, 23.546], [1.22, 0.739, 23.541], [8.018, 4.295, 19.163], [3.809, 9.486, 22.435], [7.616, 5.983, 23.967], [9.053, 2.49, 22.433], [5.606, 4.537, 17.84], [10.426, 9.498, 23.927], [3.804, 2.486, 22.428], [6.317, 2.429, 19.949], [4.229, 5.939, 20.224], [4.19, 9.354, 20.245], [6.254, 5.104, 16.072], [8.011, 5.71, 16.565], [6.466, 4.234, 23.535], [0.051, 0.762, 19.857], [9.062, 9.49, 22.447], [2.694, 7.738, 22.151], [5.996, 4.324, 19.792], [0.277, 4.121, 15.055], [9.563, 6.097, 20.286], [7.248, 0.844, 12.652], [2.23, 2.697, 15.138], [4.207, 9.087, 13.359], [1.706, 9.382, 16.827], [4.22, 8.082, 17.852], [2.385, 2.603, 19.344], [6.263, 1.556, 12.607], [1.98, 1.261, 18.638], [1.333, 8.416, 15.7], [10.302, 5.186, 18.082], [0.257, 1.114, 15.708], [9.32, 4.666, 12.435], [4.258, 8.194, 12.292], [5.317, 6.929, 15.858], [2.376, 4.881, 15.948], [9.806, 1.312, 16.951], [3.181, 9.411, 14.203], [3.67, 2.441, 20.172], [10.161, 2.484, 17.84], [2.667, 0.145, 14.53], [5.475, 8.043, 16.898], [8.394, 8.987, 15.474], [1.615, 3.931, 15.357], [8.911, 9.026, 12.675]]}, "structure_after_r2SCAN": {"cell_angstrom": [10.5, 10.5, 29.0], "elements": "O Si O O O O O O Si Si O O O Si O O O Si O O Si O O O Si Si O Si Si Si Si O O O O O O Si Si O Si O Si O O O O O Si Si O O O Si O O O Si O O Si O Si O O Si Si O O O O O Hf O O O Hf O O O O O O O O O Hf O Hf O O O O O O O Hf O O O O O Hf O Hf O O O Hf O Hf Hf Hf O O O Hf O Hf Hf O O O Hf Hf O Hf O Hf O O Hf O O O Hf O Hf Hf Hf O Hf O O O O O O O P B O P O O O B O O P B O O O P O B O", "tags": "110000110001111101010001101100011000100010010101110001001001010101101000212111222211222212122122111221111212222212121111211221222122111112122111111111111111111111111111", "positions_angstrom": [[2.764, 8.256, 14.469], [0.956, 0.848, 9.071], [7.84, 9.416, 5.499], [8.157, 5.403, 7.288], [1.144, 0.239, 5.745], [3.814, 4.537, 5.486], [7.234, 9.047, 10.223], [6.809, 0.978, 9.535], [5.002, 1.686, 6.021], [2.759, 5.348, 6.448], [5.724, 2.92, 5.275], [5.172, 2.249, 12.571], [4.717, 10.0, 9.792], [3.277, 9.855, 10.496], [7.002, 5.01, 11.481], [5.33, 7.213, 12.108], [7.448, 3.324, 8.796], [8.574, 5.335, 11.175], [1.737, 1.59, 7.867], [3.406, 8.377, 11.205], [8.158, 5.497, 5.66], [0.932, 2.723, 5.547], [3.029, 6.828, 5.867], [9.174, 4.927, 9.718], [9.331, 8.373, 13.99], [9.995, 9.21, 8.551], [9.853, 8.745, 10.073], [1.905, 1.694, 11.626], [6.322, 9.556, 6.065], [4.019, 7.942, 6.483], [8.679, 4.283, 8.338], [5.304, 5.86, 9.802], [8.473, 6.932, 11.168], [1.177, 5.092, 6.347], [6.14, 9.698, 7.682], [0.122, 8.522, 5.502], [1.069, 1.529, 12.995], [4.744, 5.787, 8.345], [5.435, 4.437, 5.729], [9.903, 0.354, 8.6], [5.59, 5.776, 11.378], [5.652, 0.36, 5.404], [0.051, 3.935, 6.125], [4.554, 4.725, 12.015], [9.838, 3.474, 7.52], [5.081, 2.946, 10.004], [8.956, 8.503, 7.538], [2.026, 10.172, 9.544], [1.69, 1.306, 14.467], [6.181, 2.337, 8.939], [4.578, 7.365, 7.919], [5.369, 8.294, 5.651], [9.338, 4.465, 5.171], [8.566, 8.509, 11.041], [8.583, 6.984, 5.26], [2.973, 9.179, 6.392], [0.847, 1.753, 10.402], [1.333, 9.26, 6.349], [5.412, 1.902, 7.566], [2.833, 3.008, 11.536], [9.041, 8.372, 5.916], [3.015, 0.496, 11.62], [1.845, 1.586, 6.248], [9.362, 6.779, 13.926], [5.596, 4.886, 7.292], [4.426, 3.208, 11.474], [6.259, 9.98, 9.294], [3.397, 1.702, 5.838], [0.408, 8.889, 14.369], [3.217, 5.222, 8.031], [0.969, 8.95, 7.906], [6.674, 5.241, 5.031], [6.659, 7.638, 23.143], [1.325, 2.606, 19.892], [10.615, 5.899, 23.516], [1.576, 9.552, 19.52], [8.142, 9.511, 17.087], [9.365, 2.152, 19.984], [2.557, 9.396, 23.564], [5.362, 9.387, 23.513], [2.876, 4.14, 21.74], [10.656, 4.151, 21.553], [6.094, 9.334, 16.058], [7.039, 9.856, 18.756], [2.558, 5.89, 23.557], [8.131, 0.641, 21.752], [6.657, 0.639, 23.14], [7.803, 9.392, 23.569], [10.09, 3.906, 19.324], [10.662, 0.642, 21.556], [6.766, 7.499, 17.527], [10.608, 2.403, 23.507], [2.881, 0.64, 21.748], [1.922, 7.126, 18.519], [5.412, 7.632, 21.554], [8.134, 7.645, 21.758], [3.072, 9.624, 18.14], [2.55, 3.778, 18.12], [4.504, 0.389, 17.825], [5.405, 4.137, 21.547], [2.551, 2.395, 23.558], [10.072, -0.031, 17.585], [5.67, 0.592, 19.375], [9.605, 9.515, 19.998], [9.265, 4.865, 14.272], [10.664, 7.656, 21.564], [1.088, 6.975, 15.844], [8.128, 4.146, 21.746], [3.996, 5.89, 22.03], [7.799, 2.392, 23.558], [9.246, 5.895, 22.042], [1.408, 4.144, 23.136], [1.814, 5.605, 17.242], [5.411, 0.634, 21.552], [8.456, 1.03, 16.262], [5.361, 5.883, 23.508], [5.446, 7.448, 19.448], [7.383, 4.073, 14.338], [0.288, 7.892, 19.473], [8.454, 6.153, 18.097], [5.356, 2.39, 23.505], [7.035, 6.231, 19.634], [9.386, 7.944, 17.946], [1.414, 7.645, 23.146], [1.408, 0.644, 23.141], [8.206, 4.214, 18.771], [3.997, 9.391, 22.035], [7.804, 5.888, 23.567], [9.241, 2.396, 22.033], [5.795, 4.487, 17.485], [10.613, 9.403, 23.527], [3.992, 2.391, 22.028], [6.487, 2.338, 19.516], [4.444, 5.862, 19.82], [4.346, 9.264, 19.859], [6.369, 5.0, 15.691], [8.168, 5.6, 16.169], [6.654, 4.14, 23.135], [0.239, 0.671, 19.488], [9.25, 9.396, 22.047], [2.882, 7.643, 21.751], [6.209, 4.244, 19.419], [0.543, 4.122, 14.846], [9.753, 6.005, 19.893], [7.247, 0.839, 12.827], [2.44, 2.64, 14.937], [4.419, 9.172, 13.175], [1.825, 9.274, 16.505], [4.415, 7.975, 17.455], [2.546, 2.5, 18.943], [6.26, 1.536, 12.717], [2.138, 1.169, 18.228], [1.469, 8.338, 15.356], [10.492, 5.12, 17.688], [0.389, 1.056, 15.462], [9.43, 4.632, 12.323], [4.39, 8.213, 12.166], [5.517, 6.873, 15.441], [2.707, 4.862, 15.593], [9.907, 1.242, 16.657], [3.346, 9.432, 13.974], [3.835, 2.33, 19.765], [10.276, 2.426, 17.518], [2.832, 0.136, 14.367], [5.665, 7.976, 16.489], [8.525, 8.846, 15.273], [1.886, 3.908, 15.08], [8.917, 9.022, 12.55]]}, "run_times": ["melt and quench of 2 cells with the learned potential PET-MAD, 64 runs (168 atoms): 2,124 to 6,098 s each on 4 vCPUs (AMD EPYC, Intel Xeon).", "r²SCAN relaxation, 128 runs (168 atoms): 118 to 1,279 s each on 16 vCPUs (AMD EPYC, Intel Xeon).", "HSE06 single point, 4 runs (168 atoms): 417 to 1,063 s each on 16 vCPUs (AMD EPYC, Intel Xeon)."]}